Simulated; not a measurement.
{"formula": "Y2MgAu2", "space_group": "P4/mbm", "property": "Bader charges", "method": {"name": "r²SCAN, with Bader's analysis of the density", "program": "our DFT code", "known_error": "In our tests on over 100 crystals, our DFT code's and VASP's mean charges of an element differed by 0.01 e in the median, and by about 0.3 e at most, in perchlorates, where our DFT code's match a calculation with all the electrons."}, "notes": ["A Bader charge is not an oxidation state: in a salt it's usually smaller, and in an alloy it also counts how the atoms share the space.", "Our own script averages the atoms' charges, and gives any maximum of the density on a bond between two like atoms of a non-metal or metalloid to those atoms.", "Electrons between the atoms, as in an electride, count as an atom's unless the density has a maximum there.", "The values leave out spin–orbit coupling."], "structure": {"cell": {"a": 7.898, "c": 3.792}, "sites": [["Y", "4g", 0.1654, 0.6654, 0], ["Mg", "2b", 0, 0, 0.5], ["Au", "4h", 0.366, 0.866, 0.5]], "relaxed_in": "r²SCAN", "starting_structure": "a calculated one, made by putting other elements into a structure from the Materials Project or the Crystallography Open Database and relaxing it with the learned potential PET-OMat"}, "values": {"mean_charges_e": {"Y": 1.7, "Mg": 1.07, "Au": -2.24}, "mean_basin_volumes_Å3": {"Y": 16.4, "Mg": 13.1, "Au": 36.2}}, "ground_state": {"method": "r²SCAN", "program": "our DFT code", "energy_above_hull_meV_per_atom": 18, "magnetic_order": "none"}, "run_times": {"this_property": ["Our DFT code, r²SCAN single point with Bader charges (10 atoms, 400 k-points): 37 s on 4 vCPUs (AMD EPYC)."]}}